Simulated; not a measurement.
{"series": "Exchange of hydroxide, oxide or water for C₆H₈O₇, to give Sb(III) with 1 × citrate, at a net charge of q", "what_changes": "the net charge q, by protons", "about": "These values are gathered from the members' own records, and the series may have further members that aren't given here. A pair of members is compared in the methods that have both. The methods disagree on it if two put it in opposite orders, each by more than any stated margin, and it's otherwise too close to tell if one is within that margin. Signs are counted likewise. A percentage is null where the mean size is within the margin. Agreement between methods doesn't show that they're right.", "quantities": [{"quantity": "log₁₀ K of exchange, with 12 outer waters", "methods_and_checks": ["Single points in def2-TZVPD and SMD water, with any CCSD(T) in a local approximation (DLPNO) and near its basis limit, on B3LYP-D4's structures and vibrations of the lowest forms that a learned potential proposed, at 25 °C. Any CCSD(T) has ωB97M-V's outer waters. All methods share their arrangements, which scatter by about 6 kJ/mol a solute, so small differences between members may be chance. We found too few measured constants of this sort to check it. As a rough guide, this is the check of our binding constants. Against 553 binding constants that were measured, or follow from measured constants, ωB97M-V's values with 12 outer waters were 2.5 powers of ten off on average (50% of their mean size), with a mean error of +1.8."], "members": [{"member": "q = 0", "note": "[Sb(OH)₃] + C₆H₈O₇ ⇌ [Sb(C₆H₆O₇)(OH)(H₂O)] + H₂O.", "ωB97M-V": 5.8, "PBE0-D3(BJ)": 5.2, "r²SCAN-D4": 4.1}, {"member": "q = −1", "note": "[Sb(OH)₄]⁻ + C₆H₈O₇ ⇌ [Sb(C₆H₄O₇)(H₂O)₂]⁻ + 2 H₂O.", "ωB97M-V": 12.3, "PBE0-D3(BJ)": 13.2, "r²SCAN-D4": 11.0}], "agreement": {"margin": 0.5, "all methods": {"on_each_member's_sign": {"agree": 2, "disagree": 0}, "on_each_pair's_order": {"agree": 1, "disagree": 0}}, "PBE0-D3(BJ) against ωB97M-V": {"on_each_member's_sign": {"agree": 2, "disagree": 0}, "on_each_pair's_order": {"agree": 1, "disagree": 0}, "mean_difference": 0.15, "mean_absolute_difference_as_percent_of_the_mean_size": 8.3, "mean_absolute_difference_in_changes_between_members_as_percent_of_their_mean_size": 23.1}, "r²SCAN-D4 against ωB97M-V": {"on_each_member's_sign": {"agree": 2, "disagree": 0}, "on_each_pair's_order": {"agree": 1, "disagree": 0}, "mean_difference": -1.5, "mean_absolute_difference_as_percent_of_the_mean_size": 16.6, "mean_absolute_difference_in_changes_between_members_as_percent_of_their_mean_size": 6.2}}}, {"quantity": "log₁₀ K of exchange, with no outer waters", "methods_and_checks": ["Single points in def2-TZVPD and SMD water, with any CCSD(T) in a local approximation (DLPNO) and near its basis limit, on B3LYP-D4's structures and vibrations of the lowest forms that a learned potential proposed, at 25 °C. Each species' form was chosen by ωB97M-V, allowing for outer waters, and so needn't be its lowest without them, or in another method. We found too few measured constants of this sort to check it. As a rough guide, this is the check of our binding constants. Against 553 binding constants that were measured, or follow from measured constants, ωB97M-V's values with no outer waters were 9.3 powers of ten off on average (185% of their mean size), with a mean error of +9.3."], "members": [{"member": "q = 0", "note": "[Sb(OH)₃] + C₆H₈O₇ ⇌ [Sb(C₆H₆O₇)(OH)] + 2 H₂O.", "ωB97M-V": 5.0, "PBE0-D3(BJ)": 4.7, "r²SCAN-D4": 3.9, "LC-ωPBE-D3(BJ)": 5.7, "CCSD(T)": 4.4}, {"member": "q = −1", "note": "[Sb(OH)₄]⁻ + C₆H₈O₇ ⇌ [Sb(C₆H₄O₇)(H₂O)₂]⁻ + 2 H₂O.", "ωB97M-V": 14.7, "PBE0-D3(BJ)": 15.4, "r²SCAN-D4": 14.2, "LC-ωPBE-D3(BJ)": 15.8}], "agreement": {"margin": 0.5, "all methods": {"on_each_member's_sign": {"agree": 2, "disagree": 0}, "on_each_pair's_order": {"agree": 1, "disagree": 0}}, "PBE0-D3(BJ) against ωB97M-V": {"on_each_member's_sign": {"agree": 2, "disagree": 0}, "on_each_pair's_order": {"agree": 1, "disagree": 0}, "mean_difference": 0.2, "mean_absolute_difference_as_percent_of_the_mean_size": 5.1, "mean_absolute_difference_in_changes_between_members_as_percent_of_their_mean_size": 10.3}, "r²SCAN-D4 against ωB97M-V": {"on_each_member's_sign": {"agree": 2, "disagree": 0}, "on_each_pair's_order": {"agree": 1, "disagree": 0}, "mean_difference": -0.8, "mean_absolute_difference_as_percent_of_the_mean_size": 8.1, "mean_absolute_difference_in_changes_between_members_as_percent_of_their_mean_size": 6.2}, "LC-ωPBE-D3(BJ) against ωB97M-V": {"on_each_member's_sign": {"agree": 2, "disagree": 0}, "on_each_pair's_order": {"agree": 1, "disagree": 0}, "mean_difference": 0.9, "mean_absolute_difference_as_percent_of_the_mean_size": 9.1, "mean_absolute_difference_in_changes_between_members_as_percent_of_their_mean_size": 4.1}}}, {"quantity": "the product's shortest bond from the centre to that ligand, in Å", "methods_and_checks": ["B3LYP-D4 in C-PCM water, with no outer waters. Each species' form was chosen by ωB97M-V, allowing for outer waters, and so needn't be its lowest without them, or in another method."], "members": [{"member": "q = 0", "note": "In [Sb(C₆H₆O₇)(OH)].", "B3LYP-D4": 2.018}, {"member": "q = −1", "note": "In [Sb(C₆H₄O₇)(H₂O)₂]⁻.", "B3LYP-D4": 2.003}]}]}